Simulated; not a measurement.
{"formula": "K2(SH)(SeH)", "space_group": "Pm", "property": "refractive index and optical absorption", "method": {"name": "r²SCAN by independent particles, moved to HSE06's gap, without excitons, local fields, phonons or spin–orbit coupling", "program": "dft", "known_error": "In our tests on 54 crystals with direct gaps over 1.2 eV, it missed the refractive index measured below the gap by 3% on average, while Abbe numbers were about a quarter too high, and absorption near the edge was often only half the measured."}, "notes": ["The remaining notes are on the crystal's structure and ground state.", "The gap in r²SCAN is typically 20 to 30% too narrow, by our tests."], "caution": "Some of these results are doubtful; see the notes after them.", "structure": {"cell": {"a": 4.42, "b": 5.048, "c": 6.714, "beta": 101.01}, "sites": [["K", "1a", 0, 0, 0], ["K", "1b", 0.4809, 0.5, 0.5192], ["H", "1a", 0.6884, 0, 0.3579], ["H", "1b", 0.7553, 0.5, 0.1435], ["Se", "1a", 0.9839, 0, 0.5018], ["S", "1b", 0.4864, 0.5, 0.0099]], "relaxed_in": "r²SCAN", "starting_structure": "a calculated one from the Open Quantum Materials Database"}, "values": {"refractive_index_at_long_wavelengths": 1.72, "electronic_permittivity": 2.97, "refractive_index_at_589_nm": 1.77, "birefringence_at_long_wavelengths": 0.017, "birefringence_at_589_nm": 0.008, "abbe_number": 23, "onset_of_direct_absorption_at_1_per_μm_eV": 4.07, "onset_above_band_gap_eV": 0.02, "onset_of_direct_absorption_at_10_per_μm_eV": 5.06, "direct_absorption_at_589_nm_per_μm": 0, "efficiency_of_an_ideal_solar_cell_0.5_μm_thick_by_direct_absorption_percent": 0.0}, "ground_state": {"method": "r²SCAN", "program": "dft", "energy_above_hull_meV_per_atom": 3, "magnetic_order": "none"}, "notes_on_the_results": {"notes": ["Every transition is moved up by 0.51 eV, which makes the least direct gap 4.05 eV, as in HSE06. That is also its band gap.", "The transition across r²SCAN's least direct gap, at Γ, is allowed: its Kane energy 2|p|²/m is 4.12 eV, as a mean over polarisations. That is summed over the 2 transitions within about 0.03 eV of the lowest.", "Some polarisation reaches 1 per μm at 4.06 eV, and at 4.78 eV all of them do, a spread of 0.72 eV. The first polarisation lies at 32° from c and the last at 45° from a, 88° apart.", "Up to 11 eV, the mean ε₂, smoothed by 0.1 eV, has peaks of 3.3 at 5.6 eV, 2.7 at 7.6 eV and 5.7 at 9.1 eV.", "Spin–orbit coupling, which is left out, narrows the band gap by 0.08 eV, and may move the onsets by as much.", "The onsets share the error of HSE06's gap. In our tests on crystals other than halides to which it gave 4 to 6 eV, HSE06 missed 14 measured band gaps by 0.4 eV on average, nearly always too narrow, and 28 edges of absorption by as much, either way."]}, "run_times": {"this_property": ["HSE06 single point with band energies (6 atoms, 36 k-points, bands at 6 k-points): 5 s on 16 vCPUs (AMD EPYC).", "r²SCAN single point with independent-particle optics (6 atoms, 126 k-points, 49 bands, k·p interpolation between the k-points): 28 s on 4 vCPUs (AMD EPYC).", "r²SCAN single point with independent-particle optics (6 atoms, 126 k-points, 1 k-point for the optics, 15 empty bands): 8 s on 4 vCPUs (AMD EPYC).", "Together these used 3.7 vCPU-minutes."]}}